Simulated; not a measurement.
{"formula": "VCu4Au5", "space_group": "P4/mmm", "property": "plasma frequency and Fermi velocity", "method": {"name": "r²SCAN", "program": "The DFT code and BoltzTraP2 26.3.1", "known_error": "In our tests on 28 metals, its plasma frequencies missed the measured ones by 13% in the median and were mostly too high, most of all in the magnets Fe and FeSn, at 1.7 and 2.6 times the measured."}, "notes": ["BoltzTraP2 interpolated the bands from 1235 irreducible k-points. The sums over the Fermi surface are at 300 K, without spin–orbit coupling. The plasma frequency is Drude's, unscreened. All electrons are taken to have one mean free path λ, which isn't calculated. Correlations that make electrons heavier are left out.", "These are the figures of the magnetic order that is given, and can change much with that order.", "The remaining notes are on the crystal's structure and ground state.", "r²SCAN can give a metal moments that are too large, or that the real one lacks, and can choose the wrong order."], "values": {"plasma_frequency_eV": 5.03, "rms_fermi_velocity_1e5_m_per_s": 6.17, "resistivity_times_mean_free_path_1e-16_ohm_m2": 13.3, "lowest_plasma_frequency_eV": 3.71, "highest_plasma_frequency_eV": 5.58, "resistivity_times_mean_free_path_along_best_axis_1e-16_ohm_m2": 11.3, "resistivity_times_mean_free_path_along_worst_axis_1e-16_ohm_m2": 21.0}, "structure": {"cell": {"a": 2.895, "c": 17.701}, "sites": [["V", "1a", 0, 0, 0], ["Cu", "2g", 0, 0, 0.207], ["Cu", "2g", 0, 0, 0.4021], ["Au", "1d", 0.5, 0.5, 0.5], ["Au", "2h", 0.5, 0.5, 0.1076], ["Au", "2h", 0.5, 0.5, 0.3039]], "relaxed_in": "r²SCAN", "starting_structure": "a calculated one from the Alexandria database"}, "ground_state": {"method": "r²SCAN", "program": "dft", "energy_above_hull_meV_per_atom": 16, "magnetic_order": "antiferromagnetic"}, "notes_on_the_results": {"notes": ["The plasma frequency is 5.58 eV in the ab plane and 3.71 along c, with a root mean square of 5.03. On their own k-mesh, these sums have 0.38 states per eV and atom at the Fermi level.", "The resistivity times λ is 11.3 × 10⁻¹⁶ Ω m² in the ab plane and 21.0 along c, with a harmonic mean of 13.3."]}, "run_times": {"this_property": ["r²SCAN single point with band energies, 18 runs (20 atoms, 288 k-points, spin-polarised): from 37 s (bands at 35 k-points) to 1.8 min (bands at 257 k-points) on 16 vCPUs (AMD EPYC), summing to 23 min.", "BoltzTraP2, band interpolation and Boltzmann transport, 5 runs (20 atoms, 28 bands): from 12 s (92 irreducible k-points) to 28 s (1,235 irreducible k-points) on 4 vCPUs (AMD EPYC), summing to 85 s.", "Together these used 6.3 vCPU-hours."]}}